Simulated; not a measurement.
{"formula": "Ag6Zn3F14", "space_group": "P3", "property": "refractive index and optical absorption", "method": {"name": "r²SCAN by independent particles, moved to HSE06's gap, without excitons, local fields, phonons or spin–orbit coupling", "program": "dft", "known_error": "We have no test on magnets, and in our tests on 54 other crystals with direct gaps over 1.2 eV, it missed the refractive index measured below the gap by 3% on average."}, "notes": ["The onsets share the error of HSE06's gap. We have no test on such magnets, and in our tests on 44 magnetic insulators of 3d metals HSE06 missed the measured gap by 0.7 eV on average.", "Coordinates of k are in the reciprocal axes of the conventional cell.", "The remaining notes are on the crystal's structure and ground state.", "r²SCAN can choose the wrong magnetic order, or give one to a crystal that really has none."], "caution": "Some of these results are doubtful; see the notes after them.", "values": {"refractive_index_at_long_wavelengths": 2.77, "electronic_permittivity": 8.13, "refractive_index_at_589_nm": 0.82, "refractive_index_at_589_nm_by_polarisation": {"across c": 0.41, "along c": 1.63}, "birefringence_at_long_wavelengths": 1.464, "birefringence_at_589_nm": 1.219, "abbe_number": null, "onset_of_direct_absorption_at_1_per_μm_eV": 0.79, "onset_above_band_gap_eV": 0.0, "onset_of_direct_absorption_at_10_per_μm_eV": 0.87, "direct_absorption_at_589_nm_per_μm": 14, "efficiency_of_an_ideal_solar_cell_0.5_μm_thick_by_direct_absorption_percent": 23.9}, "structure": {"cell": {"a": 8.191, "c": 5.276}, "sites": [["Ag", "3d", 0.028, 0.4634, 0], ["Ag", "3d", 0.3033, 0.2124, 0.4472], ["Zn", "1a", 0, 0, 0.9923], ["Zn", "1b", "1/3", "2/3", 0.543], ["Zn", "1c", "2/3", "1/3", 0.7037], ["F", "1a", 0, 0, 0.6382], ["F", "1b", "1/3", "2/3", 0.1806], ["F", "3d", 0.0836, 0.2327, 0.1765], ["F", "3d", 0.1838, 0.7577, 0.6972], ["F", "3d", 0.4378, 0.2513, 0.9289], ["F", "3d", 0.5152, 0.1071, 0.4732]], "relaxed_in": "r²SCAN", "starting_structure": "a calculated one from the Alexandria database"}, "ground_state": {"method": "r²SCAN", "program": "dft", "energy_above_hull_meV_per_atom": 74, "magnetic_order": "ferrimagnetic", "kind_of_order_is_decided_in_this_method": false}, "notes_on_the_results": {"notes": ["Every transition is moved up by 0.42 eV, which makes the least direct gap 0.79 eV, as in HSE06. That is also its band gap.", "The transition across r²SCAN's least direct gap, at a point near k = (0, 0, 0.36), is weak: its Kane energy 2|p|²/m is 0.06 eV, as a mean over polarisations (0.09 across c and 0.00 along c). No transition at that point up to 3.0 eV higher has a mean Kane energy of 1 eV. But absorption is strong just above that gap, so the transition across the least direct gap doesn't describe the edge.", "Some polarisation reaches 1 per μm at 0.79 eV, and at 0.89 eV all of them do, a spread of 0.10 eV. By axis, it is first reached at 0.79 eV across c and 0.89 eV along c.", "Up to 8 eV, the mean ε₂, smoothed by 0.1 eV, has a peak of 20 at 1.0 eV.", "Light of 589 nm lies above the direct gap, so the index there is the real part of a complex one, which we haven't tested and which can change fast with the wavelength. The mean index rises by 0.3179 from 656 to 486 nm, for an Abbe number of -0.6, which doesn't count, since the crystal absorbs at or near those wavelengths.", "The mean indices, the absorption, its onsets and the efficiency are from n and k averaged over the three principal polarisations, whose permittivities are the eigenvalues of the complex tensor. The electronic permittivity is the mean of those eigenvalues in the static limit, and so needn't be the mean index squared. At 589 nm the three polarisations have indices of 0.41, 0.41 and 1.63, and coefficients 4πk/λ of 21, 21 and 1.6 per μm. Where the polarisations differ much, a real film or powder can be far from their mean, depending on its grains' size and orientation. Strong transitions at lower photon energies push at least one polarisation's ε₁ near or below zero there. Local fields and those transitions' lifetimes would move and weaken that resonance, so the values at this wavelength are only rough.", "Sunlight (AM1.5G) offers 55.3 mA/cm² above the band gap of 0.79 eV, of which a film 500 nm thick on a mirror, with no reflection at its front, absorbs 51.6. With only the radiative loss of a perfect absorber with that gap, a film's efficiency would be 23.9%. That is as uncertain as the absorption near the edge.", "The shift exceeds the gap that it corrects, so the strength of the absorption near the edge is uncertain. Where that absorption is strong, the index is uncertain too, even at long wavelengths. In a magnet one shift for all transitions is crude, and those within an ion's own shell, which colour many such crystals, are missing.", "The remaining notes are on the crystal's structure and ground state.", "The magnetic order is undecided, since the lowest states are too close to rank with confidence.", "In r²SCAN, a gap as narrow as this crystal's is often half the real one, or less."]}, "run_times": {"this_property": ["HSE06 single point with band energies (23 atoms, 36 k-points, bands at 5 k-points, spin-polarised): 2.2 min on 16 vCPUs (AMD EPYC).", "PBEsol+U single point (23 atoms, 9 k-points, spin-polarised): 10 s on 4 vCPUs (AMD EPYC).", "HSE06 single point (23 atoms, 36 k-points, spin-polarised): 70 s on 16 vCPUs (AMD EPYC).", "r²SCAN single point with independent-particle optics (23 atoms, 162 k-points, 191 bands, k·p interpolation between the k-points, spin-polarised): 91 s on 16 vCPUs (AMD EPYC).", "r²SCAN single point with independent-particle optics (23 atoms, 162 k-points, 1 k-point for the optics, 27 empty bands, spin-polarised): 82 s on 16 vCPUs (AMD EPYC).", "Together these used 1.7 vCPU-hours."]}}